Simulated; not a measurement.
{"formula": "KThCl5", "space_group": "C2/c", "property": "electric field gradients and quadrupole couplings", "method": {"name": "r²SCAN+rVV10", "program": "dft", "known_error": "In our tests on 74 crystals, 83 quadrupole couplings of various elements lay typically 10% from the measured ones, and within 25% four times in five, though small ones can be far off."}, "notes": ["The gradients are for atoms at rest. Vzz is the tensor's principal value of largest size. A coupling is the size of eQVzz/h, for the isotope's tabulated quadrupole moment Q (Stone, IAEA, INDC(NDS)-0833, 2021). A site's number counts its element's sites in the structure's order.", "Spin–orbit coupling is left out, which can move the gradients at and beside Th. In our tests it moved some heavy elements' by next to nothing, and Bi's in Bi₂Se₃ by over half.", "We haven't compared a gradient at Th with measurement, so the known error doesn't cover it.", "The remaining notes are on the crystal's structure and ground state.", "The gap of a halide in r²SCAN+rVV10 is typically 25 to 35% too narrow, by our tests.", "With spin–orbit coupling a gap in r²SCAN+rVV10 is usually too narrow, so it needn't be nearer the real one than the gap without."], "caution": "The crystal's structure or ground state is in some doubt; see the notes after the results.", "values": {"sites": {"K": {"Vzz_1e21_V_per_m2": -1.15, "asymmetry": 0.6, "isotope": "39K", "quadrupole_coupling_size_MHz": 1.67, "highest_NQR_line_MHz": 0.885}, "Th": {"Vzz_1e21_V_per_m2": 39.2, "asymmetry": 0.3, "isotope": "229Th", "quadrupole_coupling_size_MHz": 2946, "highest_NQR_line_MHz": 869}, "Cl1": {"Vzz_1e21_V_per_m2": 7.24, "asymmetry": 0.47, "Vzz_axis": "along c (towards a neighbouring Th)", "isotope": "35Cl", "quadrupole_coupling_size_MHz": 14.3, "highest_NQR_line_MHz": 7.42}, "Cl2": {"Vzz_1e21_V_per_m2": -2.93, "asymmetry": 0.39, "Vzz_axis": "at 85° to its shortest bond (to Th)", "isotope": "35Cl", "quadrupole_coupling_size_MHz": 5.79, "highest_NQR_line_MHz": 2.96}, "Cl3": {"Vzz_1e21_V_per_m2": 2.4, "asymmetry": 0.34, "Vzz_axis": "towards a neighbouring Th", "isotope": "35Cl", "quadrupole_coupling_size_MHz": 4.74, "highest_NQR_line_MHz": 2.41}}}, "structure": {"cell": {"a": 11.619, "b": 7.928, "c": 10.946, "beta": 113.57}, "sites": [["K", "4e", 0, 0.4852, 0.25], ["Th", "4a", 0, 0, 0], ["Cl", "4e", 0, 0.0699, 0.25], ["Cl", "8f", 0.0976, 0.306, 1.0139], ["Cl", "8f", 0.2218, 0.1378, 0.6283]], "relaxed_in": "r²SCAN+rVV10", "starting_structure": "a calculated one from the Alexandria database"}, "ground_state": {"method": "r²SCAN+rVV10", "program": "dft", "energy_above_hull_meV_per_atom": 117, "magnetic_order": "none"}, "notes_on_the_results": {"notes": ["By Löwdin's projections, Cl1's p orbital along the axis of Vzz holds 1.69 electrons, and the two across it 1.86 each on average; Cl2's p orbital along the axis of Vzz holds 1.87 electrons, and the two across it 1.80 each on average; Cl3's p orbital along the axis of Vzz holds 1.76 electrons, and the two across it 1.85 each on average. These counts move charge from anions to cations, so they compare only between sites with like neighbours, and to about 0.03 electron. In our tests an imbalance of under 0.2 electron followed the gradient poorly.", "The remaining notes are on the crystal's structure and ground state.", "The crystal's relaxation moved far from the starting structure.", "The crystal lies 117 meV per atom above another structure of this formula, one from our own calculations in space group C2/c too but with its atoms arranged differently."]}, "run_times": {"this_property": ["r²SCAN+rVV10 single point with electric field gradients (14 atoms, 96 k-points): 14 s on 16 vCPUs (Intel Xeon).", "r²SCAN+rVV10 single point (14 atoms, 96 k-points): 21 s on 16 vCPUs (Intel Xeon).", "Together these used 9.3 vCPU-minutes."]}}